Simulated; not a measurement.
{"formula": "KCuGaF6", "space_group": "Pnma", "property": "Bader charges", "method": {"name": "r²SCAN+U (U = 3 eV on Cu), with Bader's analysis of the density", "program": "our DFT code", "known_error": "In our tests on over 100 crystals, our DFT code's and VASP's mean charges of an element differed by 0.01 e in the median, and by about 0.3 e at most, in perchlorates, where our DFT code's match a calculation with all the electrons."}, "notes": ["Sites are numbered by element in the order of the structure's list, and are given only where an element's atoms differ by 0.05 e or more.", "A Bader charge is not an oxidation state: in a salt it's usually smaller, and in an alloy it also counts how the atoms share the space.", "Our own script averages the atoms' charges, and gives any maximum of the density on a bond between two like atoms of a non-metal or metalloid to those atoms.", "The remaining notes are on the crystal's structure and ground state.", "A measured crystal that otherwise matches it is reported with a distortion to a lower symmetry, which the calculated one lacks.", "In our tests on five chlorides and bromides, the gap in r²SCAN with a U was up to 1.5 eV too narrow. We have tested no fluoride, whose gap may be several eV too narrow.", "r²SCAN+U can choose the wrong magnetic order, or give one to a crystal that really has none."], "values": {"mean_charges_e": {"K": 0.92, "Cu": 1.47, "Ga": 2.2, "F": -0.77}, "charges_of_unlike_sites_e": {"F1": -0.78, "F2": -0.72, "F3": -0.77, "F4": -0.78}, "mean_basin_volumes_Å3": {"K": 20.7, "Cu": 8.9, "Ga": 6.4, "F": 13.9}}, "structure": {"cell": {"a": 6.703, "b": 7.288, "c": 9.821}, "sites": [["K", "4c", 0.0005, 0.25, 0.3856], ["Cu", "4c", 0.1787, 0.25, 0.7369], ["Ga", "4a", 0, 0, 0], ["F", "4c", 0.0834, 0.25, 0.0219], ["F", "4c", 0.4193, 0.25, 0.834], ["F", "8d", 0.1129, 0.5035, 0.8249], ["F", "8d", 0.2479, 0.5665, 0.0722]], "relaxed_in": "r²SCAN+U (U = 3 eV on Cu)", "starting_structure": "a measured one from the Crystallography Open Database"}, "ground_state": {"method": "r²SCAN+U", "program": "our DFT code", "energy_above_hull_meV_per_atom": 0, "magnetic_order": "antiferromagnetic"}, "notes_on_the_results": {"notes": ["The remaining notes are on the crystal's structure and ground state.", "The crystal's relaxation began in space group P2_1/c with 36 atoms in the primitive cell, and ended within 0.03 Å of the higher symmetry of space group Pnma."]}, "run_times": {"this_property": ["Our DFT code, r²SCAN+U single point with Bader charges (36 atoms, 90 k-points, spin-polarised): 2.7 min on 16 vCPUs (AMD EPYC)."]}}